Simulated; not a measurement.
{"formula": "SrCaPtAg", "space_group": "F-43m", "property": "plasma frequency and Fermi velocity", "method": {"name": "r²SCAN", "program": "The DFT code and BoltzTraP2 26.3.1", "known_error": "In our tests on 28 metals, its plasma frequencies missed the measured ones by 13% in the median and were mostly too high, most of all in the magnets Fe and FeSn, at 1.7 and 2.6 times the measured."}, "notes": ["BoltzTraP2 interpolated the bands from 84 irreducible k-points. The sums over the Fermi surface are at 300 K, without spin–orbit coupling. The plasma frequency is Drude's, unscreened. All electrons are taken to have one mean free path λ, which isn't calculated. Correlations that make electrons heavier are left out."], "structure": {"cell": {"a": 7.326}, "sites": [["Sr", "4a", 0, 0, 0], ["Ca", "4b", 0.5, 0.5, 0.5], ["Pt", "4c", 0.25, 0.25, 0.25], ["Ag", "4d", 0.75, 0.75, 0.75]], "relaxed_in": "r²SCAN", "starting_structure": "a calculated one from the Alexandria database"}, "values": {"plasma_frequency_eV": 4.97, "rms_fermi_velocity_1e5_m_per_s": 6.34, "resistivity_times_mean_free_path_1e-16_ohm_m2": 14.1}, "ground_state": {"method": "r²SCAN", "program": "dft", "energy_above_hull_meV_per_atom": 97, "magnetic_order": "none"}, "notes_on_the_results": {"notes": ["On their own k-mesh, these sums have 0.58 states per eV and atom at the Fermi level."]}, "run_times": {"this_property": ["r²SCAN single point with band energies, 3 runs (4 atoms, 432 k-points): from 12 s (bands at 35 k-points) to 19 s (bands at 320 k-points) on 4 vCPUs, summing to 47 s.", "BoltzTraP2, band interpolation and Boltzmann transport, 2 runs (4 atoms, 3 bands): 15 s (84 irreducible k-points) and 16 s (35 irreducible k-points) on 4 vCPUs (AMD EPYC).", "Together these used 5.2 vCPU-minutes."]}}